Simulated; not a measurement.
{"formula": "Sb2Te3", "space_group": "R-3m", "property": "the optical frequencies, with the atoms that move in each", "method": {"name": "lattice dynamics at Γ, starting from the crystal as relaxed in r²SCAN", "program": "our DFT code", "run_in": "r²SCAN", "as_run": ["Our DFT code calculated the vibrations at Γ by perturbation theory in r²SCAN, for the relaxed crystal."], "in_general": "The harmonic frequencies at the zone centre of the primitive cell are calculated in the ground state's own method and magnetic order, for a metal or an insulator. They leave out the longitudinal shift, anharmonicity and the rest of the zone, so they can't show that a crystal is stable. Against 15 or more crystals' measurements, r²SCAN's and HSE06's highest frequency was typically 2 or 3% off, more if soft. Our DFT code gives the force constants, or VASP the forces on displaced atoms, from which our own scripts take them. The scripts impose the crystal's symmetry and the acoustic sum rule, and find the modes."}, "notes": ["Our DFT code calculated the vibrations at Γ by perturbation theory in r²SCAN, for the relaxed crystal."], "structure": {"cell": {"a": 4.305, "c": 31.958}, "sites": [["Sb", "6c", 0, 0, 0.3956], ["Te", "3a", 0, 0, 0], ["Te", "6c", 0, 0, 0.2182]], "relaxed_in": "r²SCAN", "starting_structure": "a measured one from the Crystallography Open Database"}, "values": {"lowest_optical_vibration_at_Γ_in_cm⁻¹": 45, "highest_vibration_at_Γ_without_the_longitudinal_shift_in_cm⁻¹": 171}, "notes_on_the_results": {"notes": ["Optical vibrations at Γ in cm⁻¹, each with the element that has the largest share of its kinetic energy: 45 (×2, 58% Sb), 59 (×2, 61% Sb), 66 (64% Te), 102 (×2, 100% Te), 111 (98% Te), 112 (×2, 58% Te), 157 (60% Sb), 171 (64% Sb). In a polar crystal these are the transverse frequencies.", "Each element's frequency in cm⁻¹, if one of its atoms moved in every primitive cell, all in step, with the other atoms held, as a root mean square over sites and directions: Sb 93 and Te 91. The root mean square of all the frequencies at Γ, with the three acoustic ones as zero, is 92 cm⁻¹."]}, "run_times": {"this_calculation": ["Our DFT code, r²SCAN DFPT Γ-point phonons with their ground state, 2 runs (5 atoms): 5.0 min (338 k-points) and 27 min (968 k-points) on 16 vCPUs (Intel Xeon)."]}}